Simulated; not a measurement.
{"formula": "CuSbTeO6", "space_group": "P-31c", "property": "magnetic moments under pressure", "method": {"name": "r²SCAN, from cells of slightly less and more volume with the shape and atoms relaxed, at 0 K", "program": "dft", "known_error": "In our tests of r²SCAN on three strongly magnetic metals, the net moment's fall with pressure was within 12% of the measured one in two of them, but three times too small in YFe₂, and in 29 crystals whose d ln m/d ln V was 1 or more, another meta-GGA found no magnetic order in half, and typically differed by a factor of two in the rest."}, "notes": ["The values leave out spin–orbit coupling.", "The remaining notes are on the crystal's structure and ground state.", "r²SCAN binds monovalent Cu in oxides too weakly against divalent Cu and the metal, by about 0.1 eV for each Cu atom in our test against measurement. So it makes Cu₂O unstable against CuO and Cu, though the real one is stable.", "Without a U, r²SCAN can turn an insulating oxide or halide with moments into a metal.", "r²SCAN can give a metal moments that are too large, or that the real one lacks, and can choose the wrong order."], "caution": "Some of these results are doubtful; see the notes after them.", "structure": {"cell": {"a": 5.221, "c": 9.278}, "sites": [["Cu", "2b", 0, 0, 0], ["Sb", "2c", "1/3", "2/3", 0.25], ["Te", "2d", "2/3", "1/3", 0.25], ["O", "12i", 0.0069, 0.3632, 0.6347]], "relaxed_in": "r²SCAN", "starting_structure": "a calculated one from the Alexandria database"}, "values": {"log_moment_slope_with_log_volume": null, "hydrostatic_bulk_modulus_GPa": 90.9}, "ground_state": {"method": "r²SCAN", "program": "dft", "energy_above_hull_meV_per_atom": 121, "magnetic_order": "ferromagnetic", "kind_of_order_is_decided_in_this_method": false}, "notes_on_the_results": {"notes": ["With 2% less and more volume (steps of 0.02 in ln V), and the shape and atoms relaxed, in the same magnetic order, the pressure changes by +1.95 and −1.68 GPa, which is a bulk modulus of 90.9 GPa. Each 1% of volume changes a by 0.14% and c by 0.72%.", "The moments are too weak for a slope, at 0.015 μB per atom. From the squeezed cell to the stretched one, the integral of the spin density's size is 0.016, 0.015 and 0.015 μB per atom.", "In this method a strain lowers the structure's energy, so it is mechanically unstable, and these results are for it with its symmetry kept.", "The remaining notes are on the crystal's structure and ground state.", "The magnetic order is undecided, since the lowest states are too close to rank with confidence."]}, "run_times": {"this_property": ["r²SCAN relaxation in a fixed cell, 5 runs (18 atoms, 600 k-points, spin-polarised): from 25 s (1 step) to 47 s (4 steps) on 16 vCPUs (AMD EPYC), summing to 3.1 min."]}}